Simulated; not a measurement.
{"formula": "Ag3BrCl2", "space_group": "Cc", "property": "refractive index and optical absorption", "method": {"name": "r²SCAN+rVV10 by independent particles, moved to HSE06's gap, without excitons, local fields, phonons or spin–orbit coupling", "program": "dft", "known_error": "In our tests on 54 crystals with direct gaps over 1.2 eV, it missed the refractive index measured below the gap by 3% on average, while Abbe numbers were about a quarter too high, and absorption near the edge was often only half the measured."}, "notes": ["The onsets share the error of HSE06's gap. In our tests on 80 compounds of Cu or Ag, HSE06 missed the measured gap by 0.35 eV on average, and was usually too narrow.", "The remaining notes are on the crystal's structure and ground state.", "r²SCAN+rVV10 puts Cu's and Ag's filled d levels too high, so such a compound's gap is typically 1 to 2 eV too narrow, and can close."], "caution": "The crystal's structure or ground state is in some doubt; see the notes after the results.", "structure": {"cell": {"a": 8.186, "b": 11.283, "c": 6.879, "beta": 120.07}, "sites": [["Ag", "4a", 0, 0.1162, 0], ["Ag", "4a", 0.1355, 0.249, 0.7309], ["Ag", "4a", 0.0187, 0.3769, 0.0118], ["Br", "4a", 0.3513, 0.0787, 0.0404], ["Cl", "4a", 0.1882, 0.2499, 0.3873], ["Cl", "4a", 0.3525, 0.4207, 0.0384]], "relaxed_in": "r²SCAN+rVV10", "starting_structure": "a calculated one from the Alexandria database"}, "values": {"refractive_index_at_long_wavelengths": 2.12, "electronic_permittivity": 4.48, "refractive_index_at_589_nm": 2.21, "refractive_index_at_589_nm_by_polarisation": {"at 5° from c": 2.19, "along b": 2.22, "nearly perpendicular to the bc plane": 2.22}, "birefringence_at_long_wavelengths": 0.036, "birefringence_at_589_nm": 0.029, "abbe_number": null, "onset_of_direct_absorption_at_1_per_μm_eV": 2.67, "onset_above_band_gap_eV": 0.33, "onset_of_direct_absorption_at_10_per_μm_eV": 3.9, "direct_absorption_at_589_nm_per_μm": 0, "efficiency_of_an_ideal_solar_cell_0.5_μm_thick_by_direct_absorption_percent": 8.9}, "ground_state": {"method": "r²SCAN+rVV10", "program": "dft", "energy_above_hull_meV_per_atom": 29, "magnetic_order": "none"}, "notes_on_the_results": {"notes": ["Every transition is moved up by 0.88 eV, which makes the least direct gap 2.35 eV, as in HSE06. That is also its band gap, to within 0.02 eV.", "The transition across r²SCAN+rVV10's least direct gap, at Γ, is weak: its Kane energy 2|p|²/m is 0.15 eV, as a mean over polarisations. The first transition at that point whose mean Kane energy is 1 eV or more lies 0.68 eV higher.", "Direct absorption that is under 1 per μm, but can still matter in a thick piece, begins at the least direct gap of 2.35 eV.", "Some polarisation reaches 1 per μm at 2.59 eV, and at 2.99 eV all of them do, a spread of 0.40 eV. The first polarisation lies at 26° from c and the last at 57° from a, 89° apart.", "Up to 9 eV, the mean ε₂, smoothed by 0.1 eV, has peaks of 5.0 at 6.1 eV and 4.7 at 8.3 eV.", "The mean index rises by 0.1009 from 656 to 486 nm, for an Abbe number of 12.0, which doesn't count, since the crystal absorbs at or near those wavelengths.", "Sunlight (AM1.5G) offers 8.3 mA/cm² above the band gap of 2.34 eV, of which a film 500 nm thick on a mirror, with no reflection at its front, absorbs 4.7. With only the radiative loss of a perfect absorber with that gap, a film's efficiency would be 8.9%.", "The remaining notes are on the crystal's structure and ground state.", "The crystal's relaxation moved far from the starting structure.", "Another structure of this formula, one from Alexandria in space group C2/c, lies 27 meV per atom below the crystal."]}, "run_times": {"this_property": ["HSE06 single point with band energies (12 atoms, 60 k-points, bands at 6 k-points): 47 s on 16 vCPUs (AMD EPYC).", "r²SCAN+rVV10 single point with independent-particle optics (12 atoms, 4×4×4 k-mesh, 130 bands, k·p interpolation between the k-points): 1.7 min on 4 vCPUs (AMD EPYC).", "r²SCAN+rVV10 single point with independent-particle optics (12 atoms, 4×4×4 k-mesh, 1 k-point for the optics, 18 empty bands): 27 s on 4 vCPUs (AMD EPYC).", "Together these used 21 vCPU-minutes."]}}